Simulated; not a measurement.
{"formula": "Ba2In4GaGe3", "space_group": "P-4m2", "property": "electric field gradients and quadrupole couplings", "method": {"name": "r²SCAN", "program": "dft", "known_error": "In our tests on 74 crystals, 83 quadrupole couplings of various elements lay typically 10% from the measured ones, and within 25% four times in five, though small ones can be far off."}, "notes": ["The gradients are for atoms at rest. Vzz is the tensor's principal value of largest size. A coupling is the size of eQVzz/h, for the isotope's tabulated quadrupole moment Q (Stone, IAEA, INDC(NDS)-0833, 2021). A site's number counts its element's sites in the structure's order.", "Spin–orbit coupling is left out, which can move the gradients at and beside In. In our tests it moved some heavy elements' by next to nothing, and Bi's in Bi₂Se₃ by over half."], "caution": "Some of these results are doubtful; see the notes after them.", "structure": {"cell": {"a": 5.04, "c": 10.654}, "sites": [["Ba", "2g", 0, 0.5, 0.2623], ["In", "1a", 0, 0, 0], ["In", "1b", 0.5, 0.5, 0], ["In", "2g", 0, 0.5, 0.62], ["Ga", "1c", 0.5, 0.5, 0.5], ["Ge", "1d", 0, 0, 0.5], ["Ge", "2g", 0, 0.5, 0.8761]], "relaxed_in": "r²SCAN", "starting_structure": "a calculated one from the Alexandria database"}, "values": {"sites": {"Ba": {"Vzz_1e21_V_per_m2": -0.75, "asymmetry": 0.94, "isotope": "137Ba", "quadrupole_coupling_size_MHz": 4.25, "highest_NQR_line_MHz": 2.42}, "In1": {"Vzz_1e21_V_per_m2": -5.72, "asymmetry": 0.0, "isotope": "115In", "quadrupole_coupling_size_MHz": 107, "highest_NQR_line_MHz": 17.8}, "In2": {"Vzz_1e21_V_per_m2": -5.21, "asymmetry": 0.0, "isotope": "115In", "quadrupole_coupling_size_MHz": 97.2, "highest_NQR_line_MHz": 16.2}, "In3": {"Vzz_1e21_V_per_m2": 3.78, "asymmetry": 1.0, "isotope": "115In", "quadrupole_coupling_size_MHz": 70.6, "highest_NQR_line_MHz": 10.8}, "Ga": {"Vzz_1e21_V_per_m2": -6.43, "asymmetry": 0.0, "Vzz_axis": "along c", "isotope": "69Ga", "quadrupole_coupling_size_MHz": 26.6, "highest_NQR_line_MHz": 13.3}, "Ge1": {"Vzz_1e21_V_per_m2": -10.9, "asymmetry": 0.0, "isotope": "73Ge", "quadrupole_coupling_size_MHz": 51.9, "highest_NQR_line_MHz": 8.65}, "Ge2": {"Vzz_1e21_V_per_m2": -1.68, "asymmetry": 0.15, "isotope": "73Ge", "quadrupole_coupling_size_MHz": 7.97, "highest_NQR_line_MHz": 1.33}}}, "ground_state": {"method": "r²SCAN", "program": "dft", "energy_above_hull_meV_per_atom": 67, "magnetic_order": "none"}, "notes_on_the_results": {"notes": ["By Löwdin's projections, Ga's p orbital along the axis of Vzz holds 0.81 electrons, and the two across it 0.63 each on average. These counts move charge from anions to cations, so they compare only between sites with like neighbours, and to about 0.03 electron. In our tests an imbalance of under 0.2 electron followed the gradient poorly.", "At Ba, In1, In2, In3, Ge1 and Ge2, a coarser mesh of k-points may change the gradient by up to a quarter, or by 0.04 × 10²¹ V/m² where it is small.", "Where the asymmetry is near 1, Vzz's sign and axis say little."]}, "run_times": {"this_property": ["r²SCAN single point with electric field gradients (10 atoms, 1,440 k-points): 33 s on 16 vCPUs (Intel Xeon).", "r²SCAN single point with electric field gradients (10 atoms, 648 k-points): 54 s on 4 vCPUs (Intel Xeon).", "r²SCAN single point (10 atoms, 384 k-points): 54 s on 4 vCPUs (Intel Xeon).", "Together these used 16 vCPU-minutes."]}}